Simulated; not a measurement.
{"reaction": "Nb(OMe)5 → NbH(OMe)4 + HCHO", "what": "β-Hydride elimination from OMe in pentamethoxoniobium, in the gas", "ligands": {"OMe": "methoxo"}, "about": "Each species is calculated as one uncharged molecule in vacuum, in its lowest form found, whatever its form in a real solid, liquid or vapour. Molecules are chosen to fill series, and some have never been made.", "series": ["β-Hydride elimination from OMe in M(OMe)5, in the gas", "β-Hydride elimination from X in NbX5, in the gas"], "method": {"program": "The DFT code, in Gaussian basis sets, with all electrons and scalar relativity (X2C).", "structures": "Shapes, conformers and spins were searched with the learned potential OrbMol-v2. The lowest few of each spin were then relaxed in PBE0-D3(BJ), which also gave the harmonic vibrations. That used x2c-TZVPPall on C and H, and the energies' basis on other atoms.", "energies": "Single points on those structures, each with a search for lower electronic states, in x2c-TZVPPall (quadruple zeta from K on) with added diffuse functions, and with no counterpoise correction. Open shells are unrestricted, and so is a singlet where that lowers it. Each species has the spin that is lowest in ωB97M-V, which is the main method. ωB97M(2) is a double hybrid.", "CCSD(T)": "On restricted Hartree–Fock orbitals, in x2c-TZVPPall, plus MP2's change on going to x2c-QZVPPall with added diffuse functions. Hf to Hg instead have cc-pwCVTZ-PP and cc-pwCVQZ-PP, with core potentials. The valence is correlated, with any shells just under it, and the rest is frozen. It isn't extrapolated to a complete basis.", "thermal_terms": "An ideal gas at 1 bar, of rigid rotors with PBE0-D3(BJ)'s unscaled harmonic vibrations. The entropy of modes under about 100 cm⁻¹ is damped by Grimme's formula. Only one conformer counts, so entropies and free energies of floppy molecules are rough. All the methods share these terms, and the spin–orbit shift.", "charges_and_bond_orders": "Intrinsic charges and spin populations come from the DFT code's own form of intrinsic atomic orbitals, and bond orders are Wiberg–Mayer indices in similar orbitals.", "spin_orbit_coupling": "Its shift is that of self-consistent two-component PBE0, in a triple-zeta basis with spin–orbit core potentials on heavy atoms. A light degenerate radical has its first-order lowering instead, and a free F, Cl or Br atom has its hydride's shift plus that lowering (an atom's from the DFT code's built-in PBE atom)."}, "check_against_measurements": "This kind of step is unchecked, as the check had no such case. On 16 measured enthalpies of reductive elimination (of H2, CH4, SiH4 or a halogen, mostly from groups 13 and 14), ωB97M-V is off by a mean of 11 kJ/mol (3.7%), and passes the marks that were set beforehand.", "check_of_the_search": "Of 139 random reactions that were searched again, with 2.5 times the effort and other random starts, 0 of 263 species and 2 of 32 saddles came out over 4 kJ/mol lower. The largest fall in a barrier was 41 kJ/mol (13%). The reaction enthalpies moved by a mean of 0.1 kJ/mol (0.04%). That leaves out 1 whose repeat hadn't ended.", "products_less_reactants": {"enthalpy_at_298_K_kJ_per_mol": {"ωB97M-V": 203.9, "PBE0-D3(BJ)": 211.8, "r²SCAN-D4": 217.8, "ωB97M(2)": 207.0, "CCSD(T)": 203.9}, "agreement": "The 5 values agree on its sign. They span 14 kJ/mol, or 7% of ωB97M-V's.", "its_parts_kJ_per_mol": {"ωB97M-V electronic energy": 222.6, "spin–orbit shift": -0.1, "PBE0-D3(BJ) zero-point energy": -20.6, "heating to 298 K": 2.0}, "PBE0-D3(BJ)_entropy_at_298_K_J_per_mol_K": 157, "ωB97M-V_Gibbs_energy_at_1_bar_kJ_per_mol": {"298 K": 157, "500 K": 125, "700 K": 93}, "D3(BJ)_dispersion's_part_of_PBE0's_value_kJ_per_mol": 11.1}, "barrier": {"path": "One step, in the reactant's spin, in which a hydrogen moves from the ligand's β carbon to the centre, through a four-membered ring. No other mechanism was searched, and one may be faster.", "search": "It's the lowest found in 48 tries with the learned potential OrbMol-v2, refined in PBE0-D3(BJ). Only the potential's own saddle, which lies close by, was followed downhill to both sides.", "check_against_measurements": "This reaction counts as unchecked, as the check had too few cases like it. A check on 9 measured activation energies (of β-hydride elimination from alkyls of B, Al and Ga, and of the decay of SiH4, Si2H6 and GeH4) missed its marks, as only 5 gave a saddle in PBE0. With ωB97M-V added for such saddles, 9 of the same cases give one, and ωB97M-V is off by a mean of 10 kJ/mol (6.3%), and most on Si2H6, whose saddle lies under its products. Its changes between like molecules are 83% off, and too few are clear for a verdict.", "notes": ["In enthalpy the saddle lies below the separate products, so parting those takes more than this barrier."], "from_the_separate_reactants_to_the_saddle_without_tunnelling": {"enthalpy_at_298_K_kJ_per_mol": {"ωB97M-V": 192.0, "PBE0-D3(BJ)": 201.9, "r²SCAN-D4": 199.8, "ωB97M(2)": 195.5, "CCSD(T)": 192.3}, "agreement": "The 5 values agree on its sign. They span 10 kJ/mol, or 5% of ωB97M-V's.", "its_parts_kJ_per_mol": {"ωB97M-V electronic energy": 207.5, "spin–orbit shift": 0.0, "PBE0-D3(BJ) zero-point energy": -15.5, "heating to 298 K": 0.0}, "PBE0-D3(BJ)_entropy_at_298_K_J_per_mol_K": 6, "ωB97M-V_Gibbs_energy_at_1_bar_kJ_per_mol": {"298 K": 190, "500 K": 190, "700 K": 190}, "D3(BJ)_dispersion's_part_of_PBE0's_value_kJ_per_mol": -2.3}, "saddle_in_PBE0-D3(BJ)": {"imaginary_wavenumber_cm⁻¹": 249, "breaking": [{"bond": "C–H", "length_Å": 2.36, "order": 0.05}, {"bond": "Nb–O", "length_Å": 2.59, "order": 0.14}], "forming": [{"bond": "Nb–H", "length_Å": 1.817, "order": 0.69}], "moving_hydrogen's_intrinsic_charge_e": -0.33, "centre's_intrinsic_charge_e": 1.63, "atoms_Å": "Nb 0.000 0.000 0.000; C 2.560 -1.099 -1.468; O 1.712 -0.662 -0.462; H 3.536 -0.608 -1.386; H 2.138 -0.893 -2.459; H 2.715 -2.179 -1.385; C -2.021 -2.076 0.868; O -0.794 -1.663 0.333; H -2.297 -3.036 0.428; H -2.806 -1.344 0.657; H -1.937 -2.198 1.952; C 1.190 2.235 -1.808; O 0.919 2.337 -0.635; H -0.037 0.218 -1.803; H 0.804 2.961 -2.543; H 1.861 1.453 -2.188; C -2.454 1.522 -1.202; O -1.633 0.941 -0.246; H -2.278 2.603 -1.248; H -3.505 1.362 -0.942; H -2.267 1.096 -2.194; C 0.567 2.046 2.283; O 0.397 0.811 1.662; H 1.516 2.504 1.991; H -0.244 2.730 2.015; H 0.566 1.904 3.367"}}, "rates": {"method": "Transition-state theory for this one path, with no tunnelling or recrossing. It's capped where the step or its reverse would outrun the collisions of hard spheres 5 Å across. It's the forward rate alone, in the high-pressure limit, so a small molecule at a reactor's pressure can be far slower, and a surface far faster. The rates aren't checked against measurements, and an error of 10 kJ/mol changes one 8-fold at 300 °C. The methods share their entropies, whose error can be tenfold too, and isn't in the spread.", "200 °C": {"log10_of_the_rate_per_s": {"ωB97M-V": -8.0, "PBE0-D3(BJ)": -9.0, "r²SCAN-D4": -8.8, "ωB97M(2)": -8.3, "CCSD(T)": -8.0}, "spread_across_methods_in_powers_of_ten": 1.1, "in_ωB97M-V": {"set_by": "the saddle", "ΔH_kJ_per_mol": 192, "log10_of_the_prefactor_of_exp(−ΔH/RT)_per_s": 13.2}}, "300 °C": {"log10_of_the_rate_per_s": {"ωB97M-V": -4.2, "PBE0-D3(BJ)": -5.1, "r²SCAN-D4": -4.9, "ωB97M(2)": -4.5, "CCSD(T)": -4.2}, "spread_across_methods_in_powers_of_ten": 0.9, "in_ωB97M-V": {"set_by": "the saddle", "ΔH_kJ_per_mol": 191, "log10_of_the_prefactor_of_exp(−ΔH/RT)_per_s": 13.2}}, "400 °C": {"log10_of_the_rate_per_s": {"ωB97M-V": -1.6, "PBE0-D3(BJ)": -2.3, "r²SCAN-D4": -2.2, "ωB97M(2)": -1.8, "CCSD(T)": -1.6}, "spread_across_methods_in_powers_of_ten": 0.8, "in_ωB97M-V": {"set_by": "the saddle", "ΔH_kJ_per_mol": 191, "log10_of_the_prefactor_of_exp(−ΔH/RT)_per_s": 13.3}}}, "species": [{"species": "Nb(OMe)5", "name": "pentamethoxoniobium", "formula": "C5H15NbO5", "spin": "singlet", "starts_relaxed": {"by the learned potential": 40, "by DFT, until clearly higher": 1}, "in_PBE0-D3(BJ)": {"bonds_to_the_centre": [{"ligand": "OMe", "count": 1, "distances_Å": {"Nb–O": 1.897}, "bond_order": 0.93, "relaxed_force_constant_N_per_m": 337, "ligand's_intrinsic_charge_e": -0.34}, {"ligand": "OMe", "count": 3, "distances_Å": {"Nb–O": 1.914}, "bond_order": 0.88, "relaxed_force_constant_N_per_m": 291, "ligand's_intrinsic_charge_e": -0.38}, {"ligand": "OMe", "count": 1, "distances_Å": {"Nb–O": 1.883}, "bond_order": 0.94, "relaxed_force_constant_N_per_m": 365, "ligand's_intrinsic_charge_e": -0.34}], "angles_degrees": {"O–Nb–O": [85, 87, 89, 90, 93, 97, 118, 119, 122, 170]}, "centre's_charge_e": {"intrinsic": 1.81, "Bader": 2.86}, "dipole_moment_D": 0.94, "highest_filled_level_eV": -7.63, "orbital_gap_eV": 6.63, "zero_point_energy_kJ_per_mol": 549.4, "entropy_at_298_K_J_per_mol_K": 574, "strongest_harmonic_infrared_bands_[cm⁻¹,km/mol]": [[561, 559], [1137, 691], [1165, 514], [1185, 260], [3013, 301]], "atoms_Å": "Nb 0.000 0.000 0.000; C 2.302 -1.460 1.537; O 1.557 -0.976 0.471; H 3.353 -1.547 1.248; H 1.949 -2.448 1.849; H 2.224 -0.775 2.390; C -0.651 -2.983 0.063; O -0.991 -1.636 -0.087; H -0.932 -3.339 1.060; H 0.423 -3.144 -0.076; H -1.192 -3.579 -0.677; C 0.180 1.535 -2.641; O 0.664 0.729 -1.604; H 0.183 0.973 -3.578; H -0.840 1.869 -2.428; H 0.825 2.410 -2.758; C -3.062 0.629 -0.008; O -1.704 0.841 -0.207; H -3.640 1.121 -0.795; H -3.386 1.032 0.957; H -3.278 -0.446 -0.029; C -0.436 1.989 2.286; O 0.249 0.963 1.632; H 0.243 2.826 2.473; H -1.279 2.350 1.689; H -0.812 1.632 3.250"}}, {"species": "NbH(OMe)4", "name": "hydridotetramethoxoniobium", "formula": "C4H13NbO4", "spin": "singlet", "starts_relaxed": {"by the learned potential": 32, "by DFT, until clearly higher": 2}, "in_PBE0-D3(BJ)": {"bonds_to_the_centre": [{"ligand": "H", "count": 1, "distances_Å": {"Nb–H": 1.771}, "bond_order": 0.81, "relaxed_force_constant_N_per_m": 172, "ligand's_intrinsic_charge_e": -0.28}, {"ligand": "OMe", "count": 3, "distances_Å": {"Nb–O": 1.89}, "bond_order": 0.93, "relaxed_force_constant_N_per_m": 353, "ligand's_intrinsic_charge_e": -0.35}, {"ligand": "OMe", "count": 1, "distances_Å": {"Nb–O": 1.875}, "bond_order": 1.01, "relaxed_force_constant_N_per_m": 399, "ligand's_intrinsic_charge_e": -0.29}], "angles_degrees": {"H–Nb–O": [79, 80, 117, 118], "O–Nb–O": [93, 96, 97, 125, 159]}, "centre's_charge_e": {"intrinsic": 1.6, "Bader": 2.67}, "dipole_moment_D": 1.6, "highest_filled_level_eV": -7.32, "orbital_gap_eV": 6.56, "zero_point_energy_kJ_per_mol": 458.7, "entropy_at_298_K_J_per_mol_K": 512, "strongest_harmonic_infrared_bands_[cm⁻¹,km/mol]": [[576, 311], [1136, 361], [1183, 696], [1758, 298], [3015, 373]], "atoms_Å": "Nb 0.000 0.000 0.000; H 1.358 0.188 -1.121; C -1.697 -2.533 -0.133; O -1.365 -1.218 -0.475; H -0.858 -3.036 0.358; H -1.959 -3.086 -1.039; H -2.559 -2.543 0.539; C 2.368 -2.036 0.434; O 1.157 -1.374 0.603; H 2.195 -3.095 0.217; H 2.935 -1.597 -0.392; H 2.968 -1.967 1.347; C -0.429 2.318 -2.089; O -0.623 1.432 -1.037; H -1.214 2.185 -2.840; H -0.469 3.348 -1.723; H 0.543 2.147 -2.561; C 0.420 0.618 2.959; O 0.086 0.938 1.638; H 0.960 -0.333 3.010; H 1.053 1.407 3.372; H -0.484 0.544 3.571"}}, {"species": "HCHO", "name": "formaldehyde", "formula": "CH2O", "smiles": "C=O", "spin": "singlet"}], "run_times": ["search over shapes, conformers and spins, with the learned potential OrbMol-v2, 3 runs (4 to 26 atoms): 12 to 284 s each on 4 vCPUs (AMD EPYC, Intel Xeon).", "PBE0-D3(BJ) relaxations and vibrations, in the DFT code (26 atoms): 271 s on 16 vCPUs (AMD EPYC).", "single points in four functionals, with PBE0's charges and bond orders, in the DFT code, 2 runs (26 atoms): 135 to 185 s each on 16 vCPUs (AMD EPYC).", "PBE0-D3(BJ) relaxations and vibrations, in the DFT code (22 atoms): 483 s on 8 vCPUs (AMD EPYC).", "single points in four functionals, with PBE0's charges and bond orders, in the DFT code (22 atoms): 166 s on 8 vCPUs (AMD EPYC).", "PBE0-D3(BJ) relaxations and vibrations, in the DFT code (4 atoms): 8 s on 4 vCPUs (AMD EPYC).", "single points in four functionals, with PBE0's charges and bond orders, in the DFT code (4 atoms): 11 s on 4 vCPUs (AMD EPYC).", "PBE0 single points without and with spin–orbit coupling, in the DFT code, 3 runs (22 to 26 atoms): 25 to 37 s each on 8 vCPUs (AMD EPYC).", "CCSD(T) in a triple-zeta basis, and MP2 in a quadruple-zeta one, in the DFT code, 2 runs (26 atoms): 42 to 44 s each on one H200.", "CCSD(T) in a triple-zeta basis, and MP2 in a quadruple-zeta one, in the DFT code (22 atoms): 26 s on one H100.", "PBE0 single points without and with spin–orbit coupling, in the DFT code (4 atoms): 3 s on 4 vCPUs (AMD EPYC).", "CCSD(T) in a triple-zeta basis, and MP2 in a quadruple-zeta one, in the DFT code (4 atoms): 4 s on 4 vCPUs (AMD EPYC).", "search for the saddle point, with the learned potential OrbMol-v2 (26 atoms): 1,493 s on 4 vCPUs (AMD EPYC).", "PBE0-D3(BJ) saddle search and vibrations, in the DFT code (26 atoms): 427 s on 16 vCPUs (AMD EPYC)."]}